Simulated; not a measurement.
{"formula": "CoGa2O4", "space_group": "Imma", "property": "infrared spectrum", "method": {"name": "r²SCAN+U (U = 2.3 eV on Co), from the harmonic vibrations at Γ and the Born charges, with those charges from Berry phases, and with the electronic permittivity in PBEsol+U (U = 3.32 eV on Co)", "program": "dft", "known_error": "In our tests of r²SCAN on 200 measured infrared and Raman lines of 41 crystals, half of the frequencies were within 1.6% and nine in ten within 7%, soft ones worst, but no intensity was compared with a measurement; none of those tests was on a magnet."}, "notes": ["By symmetry, the optical modes are 5Ag + 2B1g + 4B2g + 4B3g, seen in Raman spectra alone; 8B1u + 6B2u + 6B3u, seen in infrared spectra alone; and 4Au, seen in neither.", "Only a few kinds of bond are examined in naming a mode's motion, so it may also stretch others.", "The lines are at their harmonic, transverse frequencies. Stability away from Γ wasn't calculated. Intensities are areas, averaged over directions and for a mole of the formula as it's written. A relative one has the largest as 100, and is null where symmetry forbids the line. Brackets give the direction of the field that is absorbed. Only the main shares of the kinetic energy are given.", "The remaining notes are on the crystal's structure and ground state.", "In our tests on oxides, the gap in r²SCAN with a U missed measured ones by 0.5 eV on average, and was about as often too wide as too narrow.", "r²SCAN+U can choose the wrong magnetic order, or give one to a crystal that really has none."], "caution": "Some of these results are doubtful; see the notes after them.", "structure": {"cell": {"a": 5.794, "b": 5.936, "c": 8.355}, "sites": [["Co", "4c", 0.25, 0.25, 0.25], ["Ga", "4a", 0, 0, 0], ["Ga", "4e", 0, 0.25, 0.6345], ["O", "8h", 0, 0.0043, 0.235], ["O", "8i", 0.2349, 0.25, 0.9978]], "relaxed_in": "r²SCAN+U (U = 2.3 eV on Co)", "starting_structure": "a calculated one from the Alexandria database"}, "values": {"infrared_active_lines": 20, "strongest_line_cm-1": 375, "its_intensity_km_per_mol": 911, "total_intensity_km_per_mol": 4341, "highest_polar_longitudinal_frequency_cm-1": 704, "lines": [{"frequency_cm-1": 138, "symmetry": "B3u (∥ a)", "relative_intensity": 0, "raman_active": false, "kinetic_energy": "Co 72%, Ga 22%"}, {"frequency_cm-1": 141, "symmetry": "Au", "relative_intensity": null, "raman_active": false, "kinetic_energy": "Ga 69%, Co 26%"}, {"frequency_cm-1": 151, "symmetry": "B2u (∥ b)", "relative_intensity": 1, "raman_active": false, "kinetic_energy": "Ga 67%, Co 25%"}, {"frequency_cm-1": 181, "symmetry": "B2u (∥ b)", "relative_intensity": 0, "raman_active": false, "kinetic_energy": "Ga 91%"}, {"frequency_cm-1": 183, "symmetry": "B1u (∥ c)", "relative_intensity": 2, "raman_active": false, "kinetic_energy": "Ga 51%, Co 36%"}, {"frequency_cm-1": 185, "symmetry": "B3u (∥ a)", "relative_intensity": 6, "raman_active": false, "kinetic_energy": "Co 48%, Ga 36%, O 17%"}, {"frequency_cm-1": 204, "symmetry": "B3g", "relative_intensity": null, "raman_active": true, "kinetic_energy": "Ga 84%, O 16%"}, {"frequency_cm-1": 207, "symmetry": "B2g", "relative_intensity": null, "raman_active": true, "kinetic_energy": "Ga 85%, O 15%"}, {"frequency_cm-1": 211, "symmetry": "Ag", "relative_intensity": null, "raman_active": true, "kinetic_energy": "Ga 84%, O 16%"}, {"frequency_cm-1": 214, "symmetry": "B1u (∥ c)", "relative_intensity": 0, "raman_active": false, "kinetic_energy": "Co 60%, Ga 38%"}, {"frequency_cm-1": 216, "symmetry": "Au", "relative_intensity": null, "raman_active": false, "kinetic_energy": "Co 65%, Ga 30%"}, {"frequency_cm-1": 314, "symmetry": "B1g", "relative_intensity": null, "raman_active": true, "kinetic_energy": "O 100%"}, {"frequency_cm-1": 324, "symmetry": "B2g", "relative_intensity": null, "raman_active": true, "kinetic_energy": "O 100%"}, {"frequency_cm-1": 325, "symmetry": "B1g", "relative_intensity": null, "raman_active": true, "kinetic_energy": "O 100%", "motion": "stretches Ga–O"}, {"frequency_cm-1": 331, "symmetry": "B3u (∥ a)", "relative_intensity": 7, "raman_active": false, "kinetic_energy": "Ga 76%, Co 19%"}, {"frequency_cm-1": 334, "symmetry": "B3g", "relative_intensity": null, "raman_active": true, "kinetic_energy": "O 100%", "motion": "stretches Ga–O"}, {"frequency_cm-1": 336, "symmetry": "B1u (∥ c)", "relative_intensity": 5, "raman_active": false, "kinetic_energy": "Ga 73%, Co 24%"}, {"frequency_cm-1": 337, "symmetry": "B2u (∥ b)", "relative_intensity": 25, "raman_active": false, "kinetic_energy": "Co 46%, Ga 35%, O 19%"}, {"frequency_cm-1": 348, "symmetry": "Ag", "relative_intensity": null, "raman_active": true, "kinetic_energy": "O 99%"}, {"frequency_cm-1": 364, "symmetry": "B1u (∥ c)", "relative_intensity": 0, "raman_active": false, "kinetic_energy": "Ga 62%, Co 37%"}, {"frequency_cm-1": 375, "symmetry": "B3u (∥ a)", "relative_intensity": 100, "raman_active": false, "kinetic_energy": "O 64%, Co 32%"}, {"frequency_cm-1": 385, "symmetry": "B2u (∥ b)", "relative_intensity": 87, "raman_active": false, "kinetic_energy": "O 60%, Ga 38%", "motion": "stretches Ga–O"}, {"frequency_cm-1": 399, "symmetry": "B1u (∥ c)", "relative_intensity": 93, "raman_active": false, "kinetic_energy": "O 71%, Co 17%"}, {"frequency_cm-1": 407, "symmetry": "B3u (∥ a)", "relative_intensity": 0, "raman_active": false, "kinetic_energy": "O 94%"}, {"frequency_cm-1": 416, "symmetry": "Au", "relative_intensity": null, "raman_active": false, "kinetic_energy": "O 91%"}, {"frequency_cm-1": 447, "symmetry": "B2u (∥ b)", "relative_intensity": 7, "raman_active": false, "kinetic_energy": "O 91%", "motion": "stretches Ga–O"}, {"frequency_cm-1": 456, "symmetry": "B2g", "relative_intensity": null, "raman_active": true, "kinetic_energy": "O 87%", "motion": "stretches Ga–O"}, {"frequency_cm-1": 487, "symmetry": "Ag", "relative_intensity": null, "raman_active": true, "kinetic_energy": "O 88%", "motion": "stretches Ga–O"}, {"frequency_cm-1": 494, "symmetry": "B3g", "relative_intensity": null, "raman_active": true, "kinetic_energy": "O 89%", "motion": "stretches Ga–O"}, {"frequency_cm-1": 511, "symmetry": "Au", "relative_intensity": null, "raman_active": false, "kinetic_energy": "O 99%"}, {"frequency_cm-1": 534, "symmetry": "B1u (∥ c)", "relative_intensity": 2, "raman_active": false, "kinetic_energy": "O 97%"}, {"frequency_cm-1": 537, "symmetry": "B3u (∥ a)", "relative_intensity": 47, "raman_active": false, "kinetic_energy": "O 90%", "motion": "stretches Ga–O"}, {"frequency_cm-1": 569, "symmetry": "B2g", "relative_intensity": null, "raman_active": true, "kinetic_energy": "O 98%"}, {"frequency_cm-1": 579, "symmetry": "B1u (∥ c)", "relative_intensity": 49, "raman_active": false, "kinetic_energy": "O 91%", "motion": "stretches Ga–O"}, {"frequency_cm-1": 600, "symmetry": "Ag", "relative_intensity": null, "raman_active": true, "kinetic_energy": "O 97%", "motion": "stretches Ga–O"}, {"frequency_cm-1": 611, "symmetry": "B2u (∥ b)", "relative_intensity": 42, "raman_active": false, "kinetic_energy": "O 90%", "motion": "stretches Ga–O"}, {"frequency_cm-1": 622, "symmetry": "B3g", "relative_intensity": null, "raman_active": true, "kinetic_energy": "O 95%", "motion": "stretches Ga–O"}, {"frequency_cm-1": 693, "symmetry": "B1u (∥ c)", "relative_intensity": 2, "raman_active": false, "kinetic_energy": "O 98%", "motion": "stretches Ga–O"}, {"frequency_cm-1": 714, "symmetry": "Ag", "relative_intensity": null, "raman_active": true, "kinetic_energy": "O 100%", "motion": "stretches Ga–O"}]}, "ground_state": {"method": "r²SCAN+U", "program": "dft", "energy_above_hull_meV_per_atom": 22, "magnetic_order": "antiferromagnetic"}, "notes_on_the_results": {"notes": ["HSE06 gave no electronic permittivity. The response to a field didn't converge with the k-points of our usual mesh, and no finer one was run. So PBEsol stood in for HSE06, with a U of 3.32 eV on Co. In our tests PBEsol+U's value was 8 to 34% above HSE06's in seven magnets, and 81% in one with a narrow gap, so it doesn't compare well with another crystal's in HSE06.", "The second strongest line, at 399 cm⁻¹, is 93% as strong as the strongest, so a small error could make them change places.", "The Born charges, as means over directions and each element's atoms, are 2.07 for Co, 3.15 for Ga and −2.09 for O. A line's dipole needn't follow from the mean Born charges, since their principal values run from −2.64 to −1.77 for O.", "The remaining notes are on the crystal's structure and ground state.", "The crystal lies 22 meV per atom above another structure of this formula, one from the Materials Project in space group Fd-3m."]}, "run_times": {"this_property": ["r²SCAN+U finite-difference Γ-point phonons with their ground state (28 atoms, 72 k-points, spin-polarised): 14 min on 16 vCPUs (Intel Xeon).", "r²SCAN+U single point with Berry-phase polarisation, 16 runs (28 atoms, 100 k-points, spin-polarised): 23 s to 2.7 min each on 16 vCPUs (Intel Xeon), summing to 24 min.", "HSE06 single point (28 atoms, 3×3×3 k-mesh, spin-polarised): 6.6 min on 16 vCPUs (Intel Xeon).", "HSE06 DFPT permittivity and Born charges with their ground state (28 atoms, 3×3×3 k-mesh, spin-polarised): 52 min on 32 vCPUs (Intel Xeon).", "PBEsol+U single point, 2 runs (28 atoms, 36 k-points, spin-polarised): 17 to 20 s each on 4 vCPUs (AMD EPYC).", "PBEsol+U single point (28 atoms, 150 k-points, spin-polarised): 22 s on 16 vCPUs (Intel Xeon).", "PBEsol+U search for the lowest filling of the orbitals (28 atoms, 8 k-points, spin-polarised, light settings): 1.8 min on 4 vCPUs (AMD EPYC).", "PBEsol+U single point with band energies, 2 runs (28 atoms, 150 k-points, spin-polarised): 20 s (bands at 4 k-points) and 24 s (bands at 72 k-points) on 16 vCPUs (Intel Xeon).", "PBEsol+U DFPT permittivity and Born charges with their ground state (28 atoms, 90 k-points, further k-points of its own for the field's response, spin-polarised): 7.3 min on 16 vCPUs (Intel Xeon).", "Together these used 42 vCPU-hours."]}}